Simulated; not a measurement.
{"formula": "BaSn5", "space_group": "P6/mmm", "property": "the elastic constants, and the bulk, shear and Young's moduli, in a hybrid", "method": {"name": "small strains in a hybrid, starting from the crystal as relaxed in PBE0", "program": "dft", "run_in": "PBE0", "in_general": "The crystal is strained slightly along each independent direction, in the hybrid that relaxed it and its own magnetic order. Each cell's atoms are relaxed on a coarse k-mesh, and r²SCAN's change of stress on a fine one corrects for that, except in a magnetic or correlated insulator, or where a strain nearly closes r²SCAN's gap. The moduli are Hill's means at 0 K. The DFT code relaxes the crystal and each strained cell's atoms, and gives the stresses. Our own scripts combine them and fit the constants.", "caveats": ["Those differ slightly, which adds to the error of any difference between the runs, and can by itself fail a check."]}, "caution": "Some of these results are doubtful; see the notes after them.", "values": {"bulk_modulus_in_GPa": 42, "shear_modulus_in_GPa": null, "Young's_modulus_in_GPa": null}, "structure": {"cell": {"a": 5.335, "c": 7.228}, "sites": [["Ba", "1a", 0, 0, 0], ["Sn", "1b", 0, 0, 0.5], ["Sn", "4h", "1/3", "2/3", 0.293]], "relaxed_in": "PBE0", "starting_structure": "a calculated one from the Materials Project"}, "notes_on_the_results": {"notes": ["There are no reliable elastic constants in PBE0. The stiffness against some strain depends too strongly on the k-mesh. With 180 k-points on the coarse mesh in place of 100, the bulk and shear moduli are 41.9 and 8.9 GPa, and single strains' stiffnesses move by up to 94%.", "A linear fit to the stresses all the same gives, in GPa, C₁₁ = 78.4, C₁₂ = 59.2, C₁₃ = 12.9, C₃₃ = 66.4, C₄₄ = 23.5 (atoms relaxed under strains of about 2%, x along a and y in the plane of a and b). Hill's mean of those gives a bulk modulus of 41.9 GPa and a shear modulus of 18.0 GPa. These numbers may be far off, and don't count as results.", "Of them, the bulk modulus does hold on both meshes."], "on_the_method": {"caveats": ["There are no reliable elastic constants in PBE0. The stiffness against some strain depends too strongly on the k-mesh. With 180 k-points on the coarse mesh in place of 100, the bulk and shear moduli are 41.9 and 8.9 GPa, and single strains' stiffnesses move by up to 94%."]}}, "run_times": {"this_calculation": ["r²SCAN relaxation in a fixed cell for the elastic constants, 5 runs (6 atoms, 1,690 k-points): from 18 s (3 steps) to 1.8 min (6 steps) on 16 vCPUs, summing to 4.7 min.", "PBE0 relaxation in a fixed cell for the elastic constants, 4 runs (6 atoms, 100 k-points): from 50 s (3 steps) to 3.9 min (5 steps) on 16 vCPUs (AMD EPYC), summing to 8.6 min.", "r²SCAN single point for the elastic constants, 8 runs (6 atoms): from 6 s (100 k-points) to 11 s (180 k-points) on 4 vCPUs (Intel Xeon), summing to 60 s.", "r²SCAN single point for the elastic constants, 2 runs (6 atoms, 1,690 k-points): 20 to 23 s each on 4 vCPUs (Intel Xeon).", "r²SCAN single point for the elastic constants, 2 runs (6 atoms, 1,690 k-points): 13 to 14 s each on 16 vCPUs (AMD EPYC).", "PBE0 single point for the elastic constants, 4 runs (6 atoms, 180 k-points): 38 s to 2.9 min each on 16 vCPUs, summing to 5.9 min.", "Together these used 5.3 vCPU-hours."]}}